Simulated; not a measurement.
{"formula": "TlHg3F7", "space_group": "C2/m", "property": "refractive index and optical absorption", "method": {"name": "r²SCAN by independent particles, moved to HSE06's gap, without excitons, local fields, phonons or spin–orbit coupling", "program": "dft", "known_error": "In our tests on 54 crystals with direct gaps over 1.2 eV, it missed the refractive index measured below the gap by 3% on average, while Abbe numbers were about a quarter too high, and absorption near the edge was often only half the measured."}, "notes": ["If p, d or f levels of Tl and Hg form a band edge, spin–orbit coupling mixes them, which can shrink the spread between polarisations.", "The onsets share the error of HSE06's gap. In our tests on 150 semiconductors to which it gave 1 to 4 eV, HSE06 missed the measured gap by 0.3 eV on average, and was up to about 1 eV too narrow in ionic ones.", "In our tests on five halides of Tl or Pb, HSE06's gap with the coupling was 0.4 to 1.0 eV narrower than the measured one.", "Coordinates of k are in the reciprocal axes of the conventional cell.", "The remaining notes are on the crystal's structure and ground state.", "Without spin–orbit coupling, the gap in r²SCAN of a halide of Tl or Pb is typically about 10% too narrow."], "structure": {"cell": {"a": 7.613, "b": 8.373, "c": 6.202, "beta": 115}, "sites": [["Tl", "2a", 0, 0, 0], ["Hg", "2b", 0, 0.5, 0], ["Hg", "4h", 0, 0.2667, 0.5], ["F", "2c", 0, 0, 0.5], ["F", "4i", 0.3731, 0, 0.2712], ["F", "8j", 0.1608, 0.2859, 0.2449]], "relaxed_in": "r²SCAN", "starting_structure": "a calculated one from the Alexandria database"}, "values": {"refractive_index_at_long_wavelengths": 1.86, "electronic_permittivity": 3.46, "refractive_index_at_589_nm": 1.93, "refractive_index_at_589_nm_by_polarisation": {"at 30° from c": 1.91, "at 55° from a": 1.93, "along b": 1.95}, "birefringence_at_long_wavelengths": 0.032, "birefringence_at_589_nm": 0.033, "abbe_number": 15, "onset_of_direct_absorption_at_1_per_μm_eV": 3.4, "onset_above_band_gap_eV": 0.29, "onset_of_direct_absorption_at_10_per_μm_eV": 3.74, "direct_absorption_at_589_nm_per_μm": 0, "efficiency_of_an_ideal_solar_cell_0.5_μm_thick_by_direct_absorption_percent": 1.5}, "ground_state": {"method": "r²SCAN", "program": "dft", "energy_above_hull_meV_per_atom": 36, "magnetic_order": "none"}, "notes_on_the_results": {"notes": ["Every transition is moved up by 0.87 eV, which makes the least direct gap 3.38 eV, as in HSE06. The band gap in HSE06 is 3.10 eV, and without phonons nothing is absorbed between the two.", "The transition across r²SCAN's least direct gap, at the zone-boundary point k = (0, 0, 0.5), is allowed: its Kane energy 2|p|²/m is 1.39 eV, as a mean over polarisations.", "Some polarisation reaches 1 per μm at 3.38 eV, and at 3.72 eV all of them do, a spread of 0.33 eV. The first polarisation lies nearly perpendicular to the ab plane and the last along b, 90° apart.", "Up to 10 eV, the mean ε₂, smoothed by 0.1 eV, has peaks of 3.6 at 4.0 eV and 2.4 at 9.1 eV.", "Sunlight (AM1.5G) offers 1.3 mA/cm² above the band gap of 3.10 eV, of which a film 500 nm thick on a mirror, with no reflection at its front, absorbs 0.6 by direct transitions. With only the radiative loss of a perfect absorber with that gap, a film's efficiency would be 1.5%."]}, "run_times": {"this_property": ["HSE06 single point with band energies (11 atoms, 48 k-points, bands at 4 k-points): 16 s on 16 vCPUs (Intel Xeon).", "r²SCAN single point with independent-particle optics (11 atoms, 100 k-points, 99 bands, k·p interpolation between the k-points): 83 s on 4 vCPUs (Intel Xeon).", "r²SCAN single point with independent-particle optics (11 atoms, 100 k-points, 1 k-point for the optics, 19 empty bands): 24 s on 4 vCPUs (Intel Xeon).", "Together these used 11 vCPU-minutes."]}}